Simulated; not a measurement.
{"material": "amorphous SiO₂/largely crystalline HfO₂ with an oxide layer of 50% Ce and 50% Gd", "family": "dipole layers between amorphous silica and largely crystalline hafnia", "design": {"dopant": "Ce", "codopant": "Gd", "share": 50}, "added_cations_1e14_per_cm2": {"Ce": 3.63, "Gd": 3.63}, "method": "Learned potentials made this structure. NEP89 quenched the two films, and PET-MAD relaxed them, and then, with every mass set to 25 u, melted the middle of the stack at 5000 K, held it at 3200 K for 4.5 ps, cooled it to 1400 K in 9 ps and then to 100 K, and relaxed it. r²SCAN in VASP at 420 eV (PAW, Γ point, dipole correction) then relaxed it for up to 12 steps, towards 0.12 eV/Å. Atoms tagged 0 stayed where the potentials put them, and those tagged 2 moved as one body. A threshold shift is the vacuum step of a blank, which is the same stack with a layer of HfO₂, less this stack's. The learned potential is poor for open 4f shells, so it melted Y in place of Gd, and only the DFT relaxation tells the two apart. There Gd is trivalent, with its 4f electrons held in the core, so their levels are left out of the gap. Our DFT code has no PAW file of Eu, Gd or Yb with 4f in the core, so VASP calculated these cells. The undoped ones are our DFT code's.", "check_against_measurements": "This method missed its check: for six elements, differences between mean shifts were 0.32 V off, where 0.25 was allowed and predicting no change gives 0.44. That supports a large change's direction, and not its size. The other quantities are unchecked. No measured shift was compared for Ce. Measured with Gd alone, in other stacks: about −0.35 V from a cap of unknown dose, though +0.11 V without the gate's silicon overlayer (Caraveo-Frescas et al., Applied Physics Letters, 2012).", "limits": "There is no silicon channel, gate metal or fixed charge, and the layer was put at the interface by hand. The potentials have no explicit long-range electrostatics. PET-MAD's energies favour large dipoles more than r²SCAN's do, so it probably exaggerates differences between layers. The slab's free faces can set its gap. The melt's height is fixed by an assumed volume for each oxide, which the added thickness mostly repeats.", "note": "This is one small glass. Its step scatters from glass to glass by 0.6 to 1.2 V, depending on the layer, so only the mean of many is a prediction. A state's shares are of its weight inside VASP's PAW spheres, and another division would give other shares.", "zero_of_the_shifts": "The blank only adds HfO₂ to HfO₂, which should shift nothing, yet its vacuum step lies 0.26 ± 0.05 V from that of the stack with no layer, for an unknown cause. So the zero of these shifts is unsure by about that much, and those from the blank were mostly more negative than the measured ones.", "threshold_shift_of_all_cells_V": {"mean": -0.372, "standard_error": 0.061, "cells": 125, "mean_from_the_stack_with_no_layer": -0.116}, "left_out_of_the_mean_because": "the gap was under 0.2 eV", "r2SCAN": {"vacuum_step_hafnia_less_silica_eV": 0.111, "slab_gap_eV": 0.028, "highest_filled_state_shares": {"O": 0.92, "Si": 0.0, "Hf": 0.04, "Ce": 0.03, "Gd": 0.01}, "lowest_empty_state_shares": {"O": 0.01, "Si": 0.0, "Hf": 0.0, "Ce": 0.99, "Gd": 0.0}, "threshold_shift_V": -1.127, "largest_force_left_eV_per_angstrom": 0.554, "dopants": {"Ce": {"effective_coordination_number": 5.21, "oxygen_bond_angstrom": 2.227, "share_of_its_oxygens_on_Si": 0.26, "share_of_its_oxygens_on_Hf": 0.74}, "Gd": {"effective_coordination_number": 5.66, "oxygen_bond_angstrom": 2.302, "share_of_its_oxygens_on_Si": 0.44, "share_of_its_oxygens_on_Hf": 0.64}}, "Si_O_Si_bridges": 39, "oxygens_on_one_Si": 18, "O_O_bonds": 0}, "structure_from_the_learned_potentials": {"cell_angstrom": [10.5, 10.5, 30.0], "elements": "O Si O O O Si Si Si Si O O Si O O O O Si O O O O O O Si O Si O O O O O Si O O O O Si O O Si O O Si O Si Si O O O Si Si Si Si O Si Si O Si O O O Si Si O O O O O O O O O O Hf O O O Hf Hf Hf O O O Hf O O O O Hf Hf Hf Hf O Hf Hf O O O O O Hf Hf O O O Hf Hf Hf O O O O O O O Hf O O O O O O O Hf O O Hf Hf Hf O O Hf O O O O Hf O O O O O O Hf Ce Ce O Gd O Gd O O Ce O O O O O O Gd O Ce O O O Gd", "tags": "1001110111111100000110001101011101111010101110000101000111010000011100012222111221212111111121221122212122212222111211122112121221112211221122121111111111111111111111", "positions_angstrom": [[6.752, 10.456, 11.215], [4.524, 10.298, 6.122], [1.972, 4.996, 6.668], [3.377, 0.215, 10.008], [5.673, 8.564, 12.832], [5.056, 1.853, 13.62], [3.104, 3.962, 7.239], [6.588, 8.272, 14.228], [6.201, 8.918, 11.298], [0.626, 9.988, 14.463], [9.483, 6.455, 10.339], [1.564, 8.861, 15.208], [4.411, 1.275, 12.218], [4.529, 4.997, 10.962], [4.598, 0.019, 7.76], [3.506, 0.895, 5.459], [0.924, 6.164, 7.134], [7.426, 4.479, 6.516], [9.435, 8.549, 8.832], [2.349, 2.529, 11.043], [4.639, 2.517, 9.867], [1.912, 10.171, 7.064], [0.801, 6.593, 8.703], [9.848, 1.529, 6.467], [6.526, 1.115, 13.839], [1.882, 6.042, 14.093], [3.828, 8.836, 5.898], [1.484, 7.675, 14.035], [4.62, 3.964, 6.571], [5.258, 3.441, 13.51], [7.722, 5.036, 11.334], [10.417, 7.596, 9.696], [3.237, 8.404, 8.417], [7.944, 9.271, 13.883], [2.343, 5.581, 12.586], [8.476, 6.923, 16.966], [3.674, 1.601, 10.821], [7.57, 10.186, 7.716], [8.991, 0.244, 10.061], [2.565, 8.672, 6.942], [10.119, 3.807, 10.909], [9.697, 3.078, 6.873], [7.996, 0.478, 13.972], [8.362, 9.747, 16.95], [8.333, 6.56, 11.478], [2.15, 1.126, 6.342], [9.974, 0.565, 7.78], [9.91, 5.659, 6.75], [6.497, 2.114, 7.103], [4.729, 4.126, 9.651], [7.138, 0.727, 6.532], [8.038, 0.953, 11.133], [8.919, 4.444, 7.221], [8.658, 4.427, 8.84], [4.135, 9.626, 9.045], [8.576, 3.948, 10.409], [5.157, 8.854, 10.055], [6.723, 9.866, 16.893], [6.092, 4.233, 8.718], [4.053, 1.436, 14.806], [2.488, 2.455, 7.238], [8.942, 10.105, 8.598], [6.124, 3.7, 7.174], [1.508, 7.546, 6.46], [8.492, 1.073, 5.687], [8.828, 0.744, 12.553], [7.817, 2.497, 10.696], [0.621, 8.392, 10.883], [3.309, 4.565, 8.704], [6.03, 0.002, 5.586], [0.724, 1.404, 5.61], [1.691, 0.894, 16.64], [3.503, 2.765, 22.723], [5.253, 3.882, 23.004], [0.006, 5.292, 22.522], [5.246, 5.253, 24.473], [7.351, 7.232, 19.711], [8.689, 8.179, 18.545], [6.827, 5.487, 20.475], [7.006, 1.299, 24.114], [7.004, 0.042, 22.532], [5.082, 6.604, 20.676], [1.752, 0.002, 24.486], [3.327, 5.246, 16.993], [7.0, 8.016, 22.715], [5.18, 9.348, 20.825], [1.747, 9.436, 20.835], [10.141, 6.831, 19.037], [3.705, 0.398, 16.412], [3.418, 0.202, 20.22], [0.224, 5.35, 20.418], [1.69, 2.469, 18.055], [3.491, 5.293, 22.522], [10.227, 0.142, 16.488], [8.756, 3.88, 23.007], [8.75, 5.255, 24.474], [1.645, 1.34, 19.891], [6.61, 9.31, 18.456], [8.758, 0.003, 24.484], [5.253, 0.003, 24.487], [5.25, 9.133, 23.014], [3.41, 5.365, 20.386], [3.5, 0.041, 22.53], [3.559, 1.527, 18.155], [0.005, 2.766, 22.725], [3.496, 6.544, 24.108], [1.754, 3.883, 23.011], [0.006, 0.16, 20.398], [0.005, 0.043, 22.526], [10.499, 8.017, 22.718], [5.257, 2.446, 24.534], [1.746, 7.696, 24.537], [3.272, 4.074, 18.768], [6.885, 4.611, 18.647], [5.053, 1.399, 20.348], [3.504, 1.296, 24.114], [5.248, 4.1, 20.797], [8.742, 4.514, 20.759], [3.563, 6.618, 18.662], [1.756, 2.445, 24.541], [5.251, 7.693, 24.536], [0.625, 8.699, 16.531], [0.255, 4.126, 18.75], [6.998, 6.546, 24.103], [3.309, 5.833, 14.878], [6.996, 5.292, 22.518], [5.149, 7.927, 19.158], [8.751, 9.134, 23.01], [0.005, 1.294, 24.114], [10.328, 9.597, 18.683], [3.595, 9.351, 18.685], [6.829, 5.581, 16.73], [7.007, 2.767, 22.72], [8.746, 7.696, 24.535], [9.032, 1.556, 20.406], [1.782, 6.619, 20.486], [1.749, 9.134, 23.011], [3.499, 8.016, 22.724], [5.721, 0.61, 16.835], [1.905, 3.873, 16.62], [1.75, 5.254, 24.484], [8.754, 2.446, 24.541], [8.758, 9.399, 20.794], [10.499, 6.548, 24.108], [10.361, 5.49, 16.681], [6.972, 0.358, 20.33], [0.556, 5.341, 14.618], [5.205, 2.924, 18.674], [7.272, 7.728, 11.005], [4.812, 5.404, 13.168], [8.914, 0.978, 15.159], [3.079, 9.155, 15.615], [8.753, 3.064, 18.736], [10.192, 1.73, 17.783], [6.462, 6.656, 14.448], [6.152, 8.988, 15.62], [9.028, 7.021, 12.83], [1.761, 4.12, 20.964], [7.105, 1.794, 18.668], [10.193, 8.805, 12.81], [5.749, 6.983, 17.469], [1.609, 4.486, 10.837], [1.667, 6.484, 17.044], [8.588, 4.268, 16.695], [5.158, 4.386, 16.635], [1.661, 8.024, 18.721]]}, "structure_after_r2SCAN": {"cell_angstrom": [10.5, 10.5, 30.0], "elements": "O Si O O O Si Si Si Si O O Si O O O O Si O O O O O O Si O Si O O O O O Si O O O O Si O O Si O O Si O Si Si O O O Si Si Si Si O Si Si O Si O O O Si Si O O O O O O O O O O Hf O O O Hf Hf Hf O O O Hf O O O O Hf Hf Hf Hf O Hf Hf O O O O O Hf Hf O O O Hf Hf Hf O O O O O O O Hf O O O O O O O Hf O O Hf Hf Hf O O Hf O O O O Hf O O O O O O Hf Ce Ce O Gd O Gd O O Ce O O O O O O Gd O Ce O O O Gd", "tags": "1001110111111100000110001101011101111010101110000101000111010000011100012222111221212111111121221122212122212222111211122112121221112211221122121111111111111111111111", "positions_angstrom": [[6.7, 10.507, 11.163], [4.524, 10.298, 6.122], [1.972, 4.996, 6.668], [3.359, 0.22, 9.992], [5.614, 8.643, 12.793], [4.948, 1.918, 13.616], [3.104, 3.962, 7.239], [6.504, 8.371, 14.212], [6.187, 8.954, 11.28], [0.524, 10.113, 14.44], [9.51, 6.482, 10.361], [1.424, 8.993, 15.231], [4.3, 1.348, 12.211], [4.41, 4.98, 10.969], [4.598, 0.019, 7.76], [3.506, 0.895, 5.459], [0.924, 6.164, 7.134], [7.426, 4.479, 6.516], [9.435, 8.549, 8.832], [2.304, 2.584, 10.936], [4.626, 2.518, 9.838], [1.912, 10.171, 7.064], [0.801, 6.593, 8.703], [9.848, 1.529, 6.467], [6.411, 1.162, 13.801], [1.716, 6.162, 14.096], [3.828, 8.836, 5.898], [1.384, 7.798, 14.054], [4.62, 3.964, 6.571], [5.187, 3.501, 13.506], [7.751, 5.075, 11.334], [10.436, 7.619, 9.696], [3.237, 8.404, 8.417], [7.86, 9.354, 13.854], [2.168, 5.701, 12.558], [8.294, 7.052, 17.049], [3.633, 1.624, 10.779], [7.57, 10.186, 7.716], [8.965, 0.232, 10.071], [2.565, 8.672, 6.942], [10.141, 3.845, 10.901], [9.697, 3.078, 6.873], [7.892, 0.556, 13.965], [8.19, 9.88, 16.997], [8.343, 6.609, 11.49], [2.15, 1.126, 6.342], [9.974, 0.565, 7.78], [9.91, 5.659, 6.75], [6.497, 2.114, 7.103], [4.717, 4.131, 9.653], [7.138, 0.727, 6.532], [7.997, 0.988, 11.107], [8.919, 4.444, 7.221], [8.658, 4.427, 8.84], [4.135, 9.626, 9.045], [8.583, 3.979, 10.413], [5.158, 8.848, 10.029], [6.551, 9.961, 16.906], [6.092, 4.233, 8.718], [3.908, 1.548, 14.78], [2.488, 2.455, 7.238], [8.942, 10.105, 8.598], [6.124, 3.7, 7.174], [1.508, 7.546, 6.46], [8.492, 1.073, 5.687], [8.746, 0.821, 12.548], [7.821, 2.53, 10.645], [0.674, 8.427, 10.845], [3.309, 4.565, 8.704], [6.03, 0.002, 5.586], [0.724, 1.404, 5.61], [1.493, 1.026, 16.652], [3.274, 2.875, 22.75], [5.024, 3.992, 23.031], [-0.223, 5.402, 22.549], [5.018, 5.362, 24.5], [7.125, 7.376, 19.769], [8.494, 8.323, 18.638], [6.601, 5.636, 20.534], [6.777, 1.408, 24.141], [6.775, 0.152, 22.559], [4.857, 6.737, 20.721], [1.523, 0.112, 24.513], [3.105, 5.381, 17.038], [6.772, 8.126, 22.742], [4.96, 9.47, 20.873], [1.512, 9.559, 20.887], [9.929, 7.0, 19.132], [3.513, 0.569, 16.419], [3.198, 0.285, 20.327], [0.007, 5.495, 20.466], [1.483, 2.595, 18.086], [3.262, 5.402, 22.55], [10.057, 0.269, 16.529], [8.528, 3.99, 23.034], [8.521, 5.365, 24.501], [1.464, 1.44, 19.908], [6.41, 9.437, 18.486], [8.53, 0.113, 24.511], [5.025, 0.113, 24.514], [5.022, 9.243, 23.041], [3.181, 5.502, 20.433], [3.271, 0.151, 22.557], [3.359, 1.737, 18.084], [-0.223, 2.875, 22.752], [3.268, 6.654, 24.135], [1.525, 3.993, 23.038], [-0.206, 0.289, 20.437], [-0.224, 0.153, 22.553], [10.27, 8.127, 22.745], [5.028, 2.555, 24.56], [1.517, 7.806, 24.564], [3.027, 4.233, 18.811], [6.69, 4.759, 18.708], [4.789, 1.514, 20.386], [3.276, 1.406, 24.141], [5.028, 4.236, 20.833], [8.523, 4.651, 20.796], [3.372, 6.752, 18.694], [1.527, 2.555, 24.568], [5.022, 7.803, 24.563], [0.449, 8.846, 16.533], [0.039, 4.295, 18.781], [6.769, 6.656, 24.13], [3.139, 5.885, 14.865], [6.767, 5.401, 22.545], [4.941, 8.055, 19.209], [8.522, 9.243, 23.037], [-0.224, 1.404, 24.141], [10.136, 9.75, 18.707], [3.405, 9.503, 18.759], [6.652, 5.707, 16.855], [6.778, 2.876, 22.747], [8.518, 7.805, 24.562], [8.817, 1.665, 20.463], [1.579, 6.748, 20.519], [1.52, 9.243, 23.038], [3.27, 8.126, 22.751], [5.519, 0.678, 16.828], [1.707, 4.007, 16.652], [1.521, 5.363, 24.511], [8.526, 2.556, 24.568], [8.561, 9.518, 20.793], [10.27, 6.657, 24.134], [10.152, 5.604, 16.68], [6.738, 0.485, 20.369], [0.382, 5.473, 14.597], [4.991, 3.074, 18.73], [7.283, 7.777, 11.0], [4.74, 5.487, 13.246], [8.781, 1.086, 15.159], [2.928, 9.295, 15.681], [8.548, 3.192, 18.805], [10.006, 1.863, 17.814], [6.37, 6.754, 14.41], [6.062, 9.082, 15.595], [9.034, 7.107, 12.825], [1.537, 4.26, 20.998], [6.891, 1.909, 18.726], [10.148, 8.969, 12.744], [5.549, 7.148, 17.499], [1.62, 4.545, 10.824], [1.49, 6.621, 17.004], [8.372, 4.416, 16.723], [4.961, 4.576, 16.659], [1.467, 8.169, 18.739]]}, "run_times": ["melt and quench of 2 cells with the learned potential PET-MAD, 64 runs (166 atoms): 2,301 to 6,951 s each on 4 vCPUs (AMD EPYC, Intel Xeon).", "r²SCAN relaxation in VASP, 128 runs (166 atoms): 1,410 to 22,341 s each on 16 vCPUs (AMD EPYC, Intel Xeon).", "HSE06 single point in VASP, 4 runs (166 atoms): 1,555 to 2,785 s each on 16 vCPUs (AMD EPYC, Intel Xeon)."]}